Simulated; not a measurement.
{"formula": "Fr2CdSe2", "space_group": "Ibam", "property": "orbital make-up of the electronic states", "method": {"name": "r²SCAN+rVV10, with Löwdin's projections of the states", "program": "our DFT code", "known_error": "In our tests on 61 crystals, our DFT code and VASP agreed within 0.05 eV on a centre and 1 point on a share nine times in ten, but another choice of orbitals often changes a share by 10 to 60% of itself, and typically moves a centre by 0.1 eV, or by 0.3 for an early metal's d and 0.7 for a metal's p."}, "notes": ["Our DFT code projects the states on free atoms' orbitals, made orthogonal by Löwdin's method, and our own script averages over energy, so counts and shares are approximate.", "A shell's centre is the mean energy of the middle 80% of its filled states, over all its element's atoms, and its marks are the means around their 10% and 90% points. Its count includes its share of the bonds, so a formally empty shell has one too.", "In our tests against measurement (in arXiv:1505.05245 and arXiv:2007.11150), r²SCAN put the d states of Zn and Cd 1.6 to 3.2 eV too high.", "Energies are from the valence-band top, and states are counted down to −17 eV. A shell may have gaps between its marks, so its centre is a mean and needn't be a level. Weight in a distant band can pull a mark far out, and the centre too.", "The shares of the highest filled and the lowest empty state are means over any states that are degenerate with them. Those within 0.3 eV can differ, since a flatter band nearby can outweigh that state.", "These states are calculated without spin–orbit coupling, which would split Se 4p.", "The remaining notes are on the crystal's structure and ground state.", "Nearly all the compounds of Fr from which the hull is built are copies of like elements' compounds, so a missing competing phase is likelier than usual.", "The gap in r²SCAN+rVV10 is typically 20 to 30% too narrow, by our tests."], "caution": "Some of these results are doubtful; see the notes after them.", "structure": {"cell": {"a": 7.643, "b": 14.714, "c": 6.996}, "sites": [["Fr", "8j", 0.1667, 0.3519, 0], ["Cd", "4a", 0, 0, 0.25], ["Se", "8j", 0.1856, 0.0997, 0]], "relaxed_in": "r²SCAN+rVV10", "starting_structure": "a guess, made by putting other elements into another crystal's structure, with its cell estimated from like compounds, by learned potentials and a fit to DFT's volumes"}, "values": {"filled_shells": {"Cd 4d": {"electrons_per_atom": 10.0, "centre_eV": -7.61, "lower_mark_eV": -7.8, "upper_mark_eV": -7.1}, "Se 4p": {"electrons_per_atom": 5.3, "centre_eV": -0.97, "lower_mark_eV": -3.2, "upper_mark_eV": -0.2}}, "shares_within_0.3_eV_of_the_valence_band_top_percent": {"Se 4p": 93, "Cd 4d": 2, "the rest": 5}, "shares_within_0.3_eV_of_the_conduction_band_bottom_percent": {"Se 4p": 9, "the rest": 91}, "shares_of_the_highest_filled_state_percent": {"Se 4p": 94, "Cd 4d": 2, "the rest": 4}, "shares_of_the_lowest_empty_state_percent": {"Se 4p": 5, "the rest": 95}}, "ground_state": {"method": "r²SCAN+rVV10", "program": "our DFT code", "energy_above_hull_meV_per_atom": 0, "magnetic_order": "none"}, "notes_on_the_results": {"notes": ["The rest of the states lies in shells that aren't named, such as most elements' outer s, or in no orbital, as between the atoms. At the conduction-band bottom it is so large that the named shells are a poor description. Most metals' empty p shells aren't projected on, so their neighbours' counts and shares take in part of that weight."]}, "run_times": {"this_property": ["Our DFT code, r²SCAN+rVV10 single point with density of states (10 atoms, 4×4×4 k-mesh, 9×9×9 k-mesh for the density of states): 36 s on 16 vCPUs (Intel Xeon)."]}}